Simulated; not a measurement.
{"formula": "TlAlSiO4", "space_group": "Pnma", "property": "doping limits", "method": {"name": "r²SCAN supercells of the charged native defects, at one k-point, corrected for their size, and set against HSE06's band edges", "program": "VASP 6.6.1, with our DFT code for the band edges and the permittivity, and pydefect 0.10.1 for the correction", "known_error": "Where two crystals' limits differed by 0.75 eV or more, the one with the lower value had reached the higher measured carrier density in 26 of 26 p-type pairs, mostly against three oxides, and 36 of 47 n-type ones, and in wide gaps the limits can be too hopeful by 0.7 eV or more."}, "notes": ["The limits are from vacancies of Tl, Al, Si and O; the vacancy of a whole SiO₄ ion; interstitial Tl, Al, Si and O; the antisites O on Al, O on Si, O on Tl, Al on O, Al on Tl, Si on O, Si on Al, Tl on O and Al on Si. Of the sites of O, only three were calculated. Net charges are in brackets, with any spin. With its electrons paired, each is taken at its usual charges, or, if it has none, at growing charges of both signs, up to one that is too great for it, and beyond 4 only as far as its ions' full charges lead. Unpaired electrons are tried where one of those states has a level for them. A listed state needn't be the defect's stable one anywhere in the gap, and at a high charge may include carriers that the host traps beside it. No molecular ion was calculated as an interstitial. The supercell has 56 atoms, and its images lie 9.8 Å apart. There, at one mean-value k-point, away from Γ, VASP relaxed 156 defect structures with PBEsol, and then, with r²SCAN, each defect's best at each charge that it held. A relaxation stops, often at its first step in the second functional, once it is predicted to gain under 4 meV more in the first or 8 meV in the second, and that gain is counted. One that runs out of steps may have up to 50 meV left. The size correction (after Kumagai and Oba) uses a static permittivity of 10 to 23 by axis.", "A limit is the Fermi level at which the first of these native defects costs nothing, and says nothing of whether a dopant dissolves or is shallow.", "The remaining notes are on the crystal's structure and ground state.", "The gap in r²SCAN is typically 20 to 30% too narrow, by our tests.", "With spin–orbit coupling a gap in r²SCAN is usually too narrow, so it needn't be nearer the real one than the gap without."], "caution": "The crystal's structure or ground state is in some doubt; see the notes after the results.", "structure": {"cell": {"a": 8.198, "b": 5.408, "c": 9.51}, "sites": [["Tl", "4c", 0.009, 0.25, 0.1834], ["Al", "4c", 0.3079, 0.25, 0.9124], ["Si", "4c", 0.2087, 0.25, 0.5731], ["O", "4c", 0.0148, 0.25, 0.562], ["O", "4c", 0.269, 0.25, 0.734], ["O", "8d", 0.2146, 0.5075, 0.9932]], "relaxed_in": "r²SCAN", "starting_structure": "a measured one from the Crystallography Open Database"}, "values": {"host_band_gap_eV": 4.82, "p_type_limit_above_valence_band_eV": null, "n_type_limit_below_conduction_band_eV": null, "growth_for_these_limits": "the best for each doping"}, "ground_state": {"method": "r²SCAN", "program": "our DFT code", "energy_above_hull_meV_per_atom": 0, "magnetic_order": "none"}, "notes_on_the_results": {"notes": ["Aligned by the mean electrostatic potential, HSE06's valence-band top lies 0.66 eV below r²SCAN's, and its conduction-band bottom 0.21 eV above r²SCAN's, whose gap is 3.95 eV with the supercell's settings. These values leave out spin–orbit coupling, which narrows the ground state's gap by 0.22 eV. HSE06 can make a gap this wide too narrow, and both limits too hopeful. In our tests the limits were up to 0.7 eV too hopeful in main-group oxides and nitrides, and the gaps fell shortest in salts, while those of titanates and a tantalate were about right. The chemical potentials are bounded by the crystal's competing phases, calculated in our DFT code with r²SCAN at 0 K, and by O₂ at 1000 K and 1 bar, with free energies from CODATA and the NIST-JANAF tables. Any lower form of its own formula is ignored.", "p-type limit: not settled, since the whole cell rearranged around interstitial Tl (3+), which might pin first. The structures that did settle put it at 1.59 eV or more, counted from the valence-band top into the gap. With the Fermi level at that value, Si on Al (+) costs nothing. This is with chemical potentials, counted from the elements at 0 K, of −0.52 eV for Tl, −6.62 eV for Al, −7.44 eV for Si and −1.10 eV for O, in equilibrium with O₂ gas at 1000 K and 1 bar, solid Al₂O₃ from the Materials Project and solid Tl₆Si₂O₇ from the Materials Project.", "In that growth, with the Fermi level at the valence-band top, the formation energies, in the order in which the donors would pin it, are −1.59 eV for Si on Al (+), −2.19 eV for interstitial Tl (2+, spin 1/2), −1.01 eV for interstitial Tl (+), −0.75 eV for interstitial Al (3+), −0.70 eV for Tl on O (3+), −0.15 eV for the O vacancy (2+), 1.15 eV for Tl on O (2+, spin 1/2), 1.65 eV for Al on Tl (2+), 4.21 eV for Si on O (4+), 3.91 eV for Al on O (3+), 6.94 eV for Si on O (3+, spin 1/2), 3.16 eV for the O vacancy (+, spin 1/2), 6.98 eV for Al on O (2+, spin 1/2), 4.04 eV for Tl on O (+), 4.34 eV for Al on Tl (+, spin 1/2), 9.24 eV for Si on O (2+) and 5.08 eV for O on Tl (+). For a lower form of the O vacancy (2+), the SiO₄ vacancy (4+), interstitial Al (2+), interstitial Si (4+), O on Al (+), O on Al (3+), O on Si (2+), O on Si (4+), a lower form of O on Tl (+), Al on O (+), a lower form of Al on O (3+), Al on O (5+), Al on O (4+), a lower form of Si on O (2+), a lower form of Si on O (4+), Si on O (6+), Si on O (+), Si on O (5+), a lower form of Tl on O (+), a lower form of Tl on O (3+) and Tl on O (4+) there is only a rough estimate from PBEsol, by which each would pin the Fermi level later. Si on Al (+) has 4 O at 1.61 to 1.64 Å, where Al had 4 O at 1.71 to 1.76 Å.", "n-type limit: not settled, since the whole cell rearranged around O on Tl (3−), which might pin first. The structures that did settle put it at 0.58 eV or more, counted from the conduction-band bottom into the gap. With the Fermi level at that value, the Tl vacancy (−) and Al on Si (−) cost nothing. This is with chemical potentials, counted from the elements at 0 K, of 0.00 eV for Tl, −4.96 eV for Al, −4.68 eV for Si and −2.34 eV for O, in equilibrium with elemental Tl and solid Tl₆Si₂O₇ from the Materials Project.", "In that growth, with the Fermi level at the conduction-band bottom, the formation energies, in the order in which the acceptors would pin it, are −0.58 eV for the Tl vacancy (−), −0.58 eV for Al on Si (−), −0.99 eV for the Al vacancy (3−), −0.46 eV for interstitial O (2−), 1.00 eV for the Al vacancy (2−, spin 1/2), 1.53 eV for O on Tl (2−, spin 1/2), 2.65 eV for O on Al (3−), 1.82 eV for interstitial O (−, spin 1/2), 6.84 eV for Tl on O (3−), 11.95 eV for Si on O (4−), 6.47 eV for Tl on O (2−, spin 1/2), 10.35 eV for Si on O (3−, spin 1/2), 3.72 eV for O on Tl (−), 11.57 eV for Al on O (3−), 9.20 eV for Si on O (2−), 10.74 eV for Al on O (2−, spin 1/2), 5.53 eV for Tl on O (−), 9.65 eV for Si on O (−, spin 1/2) and 11.23 eV for Al on O (−). Where a defect costs more at a greater charge, by these energies it never takes that charge with the Fermi level in the gap. For the Si vacancy (4−), O on Al (−), O on Al (5−), O on Al (2−), O on Si (2−), O on Si (4−), O on Si (6−), a lower form of Al on O (3−), a lower form of Si on O (2−), a lower form of Si on O (4−) and a lower form of Tl on O (3−) there is only a rough estimate from PBEsol, by which each would pin the Fermi level later. Around the Tl vacancy (−), its 6 nearest O (at first 2.81 to 3.30 Å away) move about 0.05 Å outwards.", "O on Tl (3+) is left out, since it doesn't hold that charge here, and takes electrons from the valence band or from distant atoms. Whether a defect holds a charge was tested only in PBEsol or r²SCAN, so a state that is left out might be held with the Fermi level between r²SCAN's band edge and HSE06's.", "The remaining notes are on the crystal's structure and ground state.", "The crystal's relaxation began in space group P2_1/c with 28 atoms in the primitive cell, and ended within 0.03 Å of the higher symmetry of space group Pnma.", "Learned potentials relaxed some other structures of this formula and put them higher, and DFT didn't calculate them, so one may still be lower."]}, "run_times": {"this_property": ["Our DFT code, r²SCAN single point (28 atoms, 24 k-points): 19 s on 4 vCPUs (Intel Xeon).", "Our DFT code, r²SCAN single point (28 atoms, 90 k-points): 19 s on 16 vCPUs (Intel Xeon).", "Our DFT code, HSE06 single point (28 atoms, 18 k-points): 2.0 min on 16 vCPUs (Intel Xeon).", "Our DFT code, r²SCAN single point with band energies (28 atoms, 54 k-points, bands at 4 k-points): 13 s on 16 vCPUs (Intel Xeon).", "Our DFT code, r²SCAN DFPT Γ-point phonons, permittivity and Born charges with their ground state (28 atoms, 24 k-points, further k-points of its own for the field's response): 62 s on 16 vCPUs (AMD EPYC).", "pydefect, finite-size charge corrections, 193 runs: 2 to 8 s each on 4 vCPUs, summing to 8.0 min.", "Our DFT code, r²SCAN DFPT permittivity and Born charges with their ground state (28 atoms, 24 k-points, further k-points of its own for the field's response): 28 s on 16 vCPUs (AMD EPYC).", "Our DFT code, RPA@r²SCAN dielectric matrix at one q-point with its ground state (28 atoms, 2 k-points, 1,759 empty bands, 150 eV screening cutoff): 78 s on 16 vCPUs (Intel Xeon).", "Our DFT code, DD-RSH-CAM single point (28 atoms, 18 k-points): 2.5 min on 16 vCPUs (Intel Xeon).", "Our DFT code, DD-RSH-CAM's screened stand-in single point with band energies (28 atoms, 18 k-points, bands at 1 k-point): 3.8 min on 16 vCPUs (Intel Xeon).", "Its runs, timed or not, include those on the perfect crystal, and any on an element, but not those behind its hull of competing phases."]}}